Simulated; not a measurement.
{"formula": "Zn2In2S5", "space_group": "R3m", "property": "the gap and the moments in a hybrid functional", "method": {"name": "a hybrid functional, starting from the crystal as relaxed in r²SCAN+rVV10", "program": "dft", "settings": {"hybrid": "r2SCAN0"}, "run_in": "r²SCAN0", "as_run": ["The DFT code calculated the crystal as relaxed in r²SCAN+rVV10, with no atom moved, in r²SCAN0, which has 25% exact exchange at every range, with the rest of exchange and correlation from r²SCAN."], "in_general": "Bands and any moments are made self-consistent in the hybrid from the ground state's magnetic order, with atoms held and without spin–orbit coupling. The less a crystal screens, the more exact exchange it needs. In our tests against 125 nonmagnetic solids' measured gaps, HSE06 was mostly nearer where PBE0 gave under 5 eV, which averaged 0.5 too wide. PBE0 was nearer above. Beyond 6.5 eV both fell short. The DFT code gives the levels and the moments, and our own scripts find the band edges among them."}, "notes": ["The DFT code calculated the crystal as relaxed in r²SCAN+rVV10, with no atom moved, in r²SCAN0, which has 25% exact exchange at every range, with the rest of exchange and correlation from r²SCAN."], "structure": {"cell": {"a": 3.864, "c": 45.492}, "sites": [["Zn", "3a", 0, 0, 0], ["Zn", "3a", 0, 0, 0.1691], ["In", "3a", 0, 0, 0.407], ["In", "3a", 0, 0, 0.585], ["S", "3a", 0, 0, 0.0961], ["S", "3a", 0, 0, 0.2233], ["S", "3a", 0, 0, 0.3522], ["S", "3a", 0, 0, 0.4886], ["S", "3a", 0, 0, 0.951]], "relaxed_in": "r²SCAN+rVV10", "starting_structure": "a calculated one from the Materials Project"}, "values": {"band_gap_by_r²SCAN0_in_eV": 1.68}, "notes_on_the_results": {"notes": ["Band gap (r²SCAN0): 1.68 eV, direct, at Γ. The valence bands are as high at the zone-boundary point k = (0, 0, 1.5), to within 0.01 eV. r²SCAN+rVV10's own gap is 0.37 eV, and direct. Here k is in the reciprocal axes of the conventional cell."]}, "run_times": {"this_calculation": ["r²SCAN0 single point (9 atoms, 100 k-points): 17 s on 16 vCPUs (AMD EPYC).", "r²SCAN0 single point with band energies (9 atoms, 100 k-points, bands at 1 k-point): 36 s on 16 vCPUs (AMD EPYC).", "Together these used 14 vCPU-minutes."]}}